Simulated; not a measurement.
{"formula": "GdBi2O4I", "space_group": "P4/mmm", "property": "surface energy and band edges", "of": {"face": "(1 0 2)", "termination": "O, with O at 0.24 Å and GdBi2I at 0.89 Å beneath it as cut"}, "method": {"name": "r²SCAN on a slab, with HSE06 for the band edges that are marked so", "program": "dft", "known_error": "Magnets with a gap are untested, and on ten faces of other crystals ionisation energies were on average 0.8 eV too low in r²SCAN and 0.4 eV off in HSE06, and up to 1.7 and 1.1 too low."}, "notes": ["The slab was started in the crystal's magnetic order, and no other was tried at the face.", "The band edges are the crystal's own, and leave out the face's states in the gap.", "The moments are sizes, for each element's outermost atoms, however deep those lie. Each is within a sphere whose radius is about 0.4 of its atom's shortest bond, so a change in that bond at the face changes the value by that alone.", "The cut breaks 8.1 Bi–I (3.65 Å), 4.1 Bi–O (2.24 Å) and 4.1 Gd–O (2.42 Å) bonds per nm², for the two new faces together.", "The slab's atoms weren't shaken in DFT, so any distortion that orders the orbitals at the face may have been missed. In our tests with a U on six faces whose ions have a choice of orbitals, shaking lowered two surface energies, by 12 and 23%.", "The slab is bare and stoichiometric. A learned potential (PET-OMat, with Tb for Gd) chose its cut and starting positions, from which r²SCAN relaxed it, with its middle held. A reconstruction may have been missed.", "The remaining notes are on the crystal's structure and ground state.", "The gap in r²SCAN is typically 20 to 30% too narrow, by our tests.", "With spin–orbit coupling a gap in r²SCAN is usually too narrow, so it needn't be nearer the real one than the gap without.", "r²SCAN can choose the wrong magnetic order, or give one to a crystal that really has none."], "caution": "Some of these results are doubtful; see the notes after them.", "values": {"surface_energy_J_per_m2": 0.53, "ionisation_energy_eV": 5.8, "electron_affinity_eV": 4.08, "ionisation_energy_hse06_eV": 6.11, "electron_affinity_hse06_eV": 3.98, "gap_at_face_eV": 1.03, "filled_surface_states_above_valence_top_eV": 0.69, "tensile_surface_stress_averaged_over_directions_N_per_m": 0.7, "outer_atoms_move_out_from_slab_middle_A": {"O": -0.32}, "moment_within_spheres_of_topmost_atoms_μB": {"Gd": 6.86}, "their_moment_within_spheres_in_the_crystal_μB": {"Gd": 6.89}}, "structure": {"cell": {"a": 3.936, "c": 9.703}, "sites": [["Gd", "1a", 0, 0, 0], ["Bi", "2h", 0.5, 0.5, 0.256], ["O", "4i", 0, 0.5, 0.1448], ["I", "1b", 0, 0, 0.5]], "relaxed_in": "r²SCAN", "starting_structure": "a measured one from the Crystallography Open Database", "slab": {"atoms": 96, "thickness_A": 18.3, "surface_cell": {"a": 7.87, "b": 12.5, "gamma": 90.0}}}, "ground_state": {"method": "r²SCAN", "program": "dft", "energy_above_hull_meV_per_atom": 0, "magnetic_order": "antiferromagnetic"}, "notes_on_the_results": {"notes": ["The surface stress isn't converged with thickness: a thinner slab gives 0.4 N/m.", "The values leave out spin–orbit coupling, which takes the crystal's gap from 1.72 to 1.31 eV, and can move both band edges."]}, "run_times": {"this_property": ["The learned potential PET-OMat, first guess at the structure, which DFT may not use (16 atoms): 10 s on 4 vCPUs (AMD EPYC).", "The learned potential PET-OMat, screening and relaxations of candidate slabs, 2 runs (at most 96 atoms): 2.1 min (1 face) and 6.5 min (14 faces) on 16 vCPUs (AMD EPYC).", "r²SCAN relaxation in a fixed cell, 4 runs (spin-polarised, cell with vacuum): from 33 s (32 atoms, 9 k-points, 5 steps) to 94 s (96 atoms, 6 k-points, 6 steps) on 16 vCPUs (AMD EPYC), summing to 4.1 min.", "r²SCAN single point, 5 runs (spin-polarised, cell with vacuum): from 25 s (32 atoms, 16 k-points) to 75 s (96 atoms, 6 k-points) on 16 vCPUs (AMD EPYC), summing to 3.7 min.", "r²SCAN single point, 3 runs (spin-polarised): from 18 s (16 atoms, 48 k-points) to 42 s (32 atoms, 9 k-points, cell with vacuum) on 4 vCPUs (AMD EPYC), summing to 87 s.", "r²SCAN single point with band energies, 2 runs (spin-polarised, cell with vacuum): 80 s (48 atoms, 16 k-points, bands at 17 k-points) and 3.4 min (96 atoms, 6 k-points, bands at 14 k-points) on 16 vCPUs (AMD EPYC).", "r²SCAN single point with band energies (16 atoms, 32 k-points, bands at 1 k-point, spin-polarised): 13 s on 4 vCPUs (AMD EPYC).", "HSE06 single point with band energies (16 atoms, 32 k-points, bands at 1 k-point, spin-polarised): 43 s on 16 vCPUs (AMD EPYC).", "PBEsol+U single point (16 atoms, 8 k-points, spin-polarised): 7 s on 4 vCPUs (AMD EPYC).", "HSE06 single point (16 atoms, 32 k-points, spin-polarised): 86 s on 16 vCPUs (AMD EPYC).", "HSE06 single point, 2 runs (spin-polarised, cell with vacuum): 2.4 min (32 atoms, 9 k-points) and 2.4 min (64 atoms, 2 k-points) on 16 vCPUs (AMD EPYC).", "Together these used 7.6 vCPU-hours.", "These runs were for 2 cuts of its faces together."]}}